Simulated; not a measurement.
{"formula": "Na2CuPt2O6", "space_group": "C2/m", "property": "refractive index and optical absorption", "method": {"name": "r²SCAN by independent particles, moved to HSE06's gap, without excitons, local fields, phonons or spin–orbit coupling", "program": "dft", "known_error": "We have no test on magnets, and in our tests on 54 other crystals with direct gaps over 1.2 eV, it missed the refractive index measured below the gap by 3% on average."}, "notes": ["The onsets share the error of HSE06's gap. In our tests on nine magnetic oxides of copper, HSE06's gap was always wider than the measured one, by 1.4 eV on average.", "The remaining notes are on the crystal's structure and ground state.", "r²SCAN can choose the wrong magnetic order, or give one to a crystal that really has none."], "caution": "Some of these results are doubtful; see the notes after them.", "structure": {"cell": {"a": 5.243, "b": 9.478, "c": 5.566, "beta": 107.41}, "sites": [["Na", "4g", 0, 0.1598, 0], ["Cu", "2c", 0, 0, 0.5], ["Pt", "4h", 0, 0.3349, 0.5], ["O", "4i", 0.2649, 0, 0.3169], ["O", "8j", 0.2313, 0.1793, 0.6969]], "relaxed_in": "r²SCAN", "starting_structure": "a calculated one from the Alexandria database"}, "values": {"refractive_index_at_long_wavelengths": 2.13, "electronic_permittivity": 4.52, "refractive_index_at_589_nm": 2.19, "refractive_index_at_589_nm_by_polarisation": {"perpendicular to the ab plane": 1.95, "along a": 2.29, "along b": 2.3}, "birefringence_at_long_wavelengths": 0.308, "birefringence_at_589_nm": 0.349, "abbe_number": 25, "onset_of_direct_absorption_at_1_per_μm_eV": 4.04, "onset_above_band_gap_eV": 0.61, "onset_of_direct_absorption_at_10_per_μm_eV": 4.33, "direct_absorption_at_589_nm_per_μm": 0, "efficiency_of_an_ideal_solar_cell_0.5_μm_thick_by_direct_absorption_percent": 0.2}, "ground_state": {"method": "r²SCAN", "program": "dft", "energy_above_hull_meV_per_atom": 0, "magnetic_order": "antiferromagnetic"}, "notes_on_the_results": {"notes": ["Every transition is moved up by 2.38 eV, which makes the least direct gap 3.44 eV, as in HSE06. That is also its band gap, to within 0.02 eV.", "The transition across r²SCAN's least direct gap is forbidden or nearly so: its Kane energy 2|p|²/m is under 0.01 eV. No transition at that point up to 3.0 eV higher has a mean Kane energy of 1 eV.", "Direct absorption that is under 1 per μm, but can still matter in a thick piece, begins at the least direct gap of 3.44 eV.", "Some polarisation reaches 1 per μm at 3.52 eV, but from 3.56 to 4.00 eV none does, and only at 4.08 eV do they all. The first polarisation lies at 7° from b and the last at 27° from c, 86° apart. In between, the strongest absorption falls back to 0.00 per μm, at 3.75 eV.", "Up to 10 eV, the mean ε₂, smoothed by 0.1 eV, has peaks of 2.3 at 4.5 eV, 6.1 at 7.2 eV and 7.5 at 8.4 eV.", "The shift exceeds the gap that it corrects, so the strength of the absorption near the edge is uncertain. Where that absorption is strong, the index is uncertain too, even at long wavelengths. In a magnet one shift for all transitions is crude, and those within an ion's own shell, which colour many such crystals, are missing. If p, d or f levels of Pt form a band edge, spin–orbit coupling mixes them, which can brighten a weak or forbidden transition, though not one that parity forbids, and can shrink the spread between polarisations.", "A weaker band lies below the main absorption, and the onset at 1 per μm may be either's.", "The remaining notes are on the crystal's structure and ground state.", "Without a U, the gap in r²SCAN of a compound with moments on an open d shell can be several times too narrow."]}, "run_times": {"this_property": ["HSE06 single point with band energies (22 atoms, 32 k-points, bands at 7 k-points, spin-polarised): 39 s on 16 vCPUs (AMD EPYC).", "r²SCAN single point with independent-particle optics (22 atoms, 144 k-points, 72-point k-mesh for the optics, 189 bands, k·p interpolation between the k-points, spin-polarised): 54 s on 16 vCPUs (AMD EPYC).", "r²SCAN single point with independent-particle optics (22 atoms, 144 k-points, 1 k-point for the optics, 48 empty bands, spin-polarised): 35 s on 16 vCPUs (AMD EPYC).", "Together these used 34 vCPU-minutes."]}}